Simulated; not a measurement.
{"formula": "SiH2ClF", "space_group": "Cmc2_1", "property": "spin–orbit splittings at the band edges", "method": {"name": "r²SCAN with spin–orbit coupling", "program": "dft", "known_error": "In our tests on 11 semiconductors with no atom heavier than tellurium, r²SCAN's split-off energies were typically 5% under the measured ones (in Carrier and Wei, arXiv:cond-mat/0403409), while its gaps are usually too narrow, and its spin splittings have had only one test against measurement (Sakano et al., arXiv:1205.3005)."}, "notes": ["The bands, and so the gap, were made self-consistent with spin–orbit coupling, with no atom moved.", "Coordinates of k are in the reciprocal axes of the conventional cell.", "The remaining notes are on the crystal's structure and ground state.", "In a crystal of molecules, the gap in r²SCAN+rVV10 was typically 35 to 45% narrower than by G₀W₀ in our tests."], "values": {"r²SCAN_gap_without_the_coupling_eV": 5.87, "r²SCAN_gap_with_the_coupling_eV": 5.87, "valence_top_at": "zone-boundary point k = (0, 1, 0)", "conduction_bottom_at": "near k = (0, 1, 0.46)", "valence_spin_splitting_meV": 0, "valence_spin_splitting_coefficient_α_eV_Å": "under 0.05", "conduction_spin_splitting_meV": 0}, "structure": {"cell": {"a": 6.855, "b": 10.158, "c": 4.568}, "sites": [["Si", "4a", 0, 0.1649, 0], ["H", "8b", 0.1815, 0.1059, 0.1095], ["Cl", "4a", 0, 0.3619, 0.0901], ["F", "4a", 0, 0.1505, 0.6506]], "relaxed_in": "r²SCAN+rVV10", "starting_structure": "a calculated one, made by putting other elements into a structure from the Materials Project or the Crystallography Open Database and relaxing it with the learned potential PET-OMat"}, "ground_state": {"method": "r²SCAN+rVV10", "program": "dft", "energy_above_hull_meV_per_atom": 18, "magnetic_order": "none"}, "notes_on_the_results": {"notes": ["Without the coupling, neither edge is a threefold level that lies clear of the other bands, so no split-off energy is given.", "Spins at the valence edge: the band's two branches lie within 1 meV of each other. Near the zone-boundary point k = (0, 1, 0) they have no splitting that is linear in k, or one with a coefficient under 0.05 eV Å. The fit gives about 0.005, which is too small to be resolved here.", "Spins at the conduction edge: the band's two branches lie within 1 meV of each other. The edge lies 0.057 Å⁻¹ from the zone-boundary point k = (0, 1, 0.5), where time reversal makes them meet, and 22 meV lower than the band there. That is more than the splitting, so the edge has been moved by something else, and no linear coefficient describes it."]}, "run_times": {"this_property": ["r²SCAN single point, 2 runs (10 atoms): 9 s (75 k-points) and 16 s (252 k-points) on 4 vCPUs (Intel Xeon).", "r²SCAN single point with band energies, 3 runs (10 atoms, 75 k-points): from 10 s (bands at 7 k-points) to 28 s (bands at 87 k-points) on 4 vCPUs (Intel Xeon), summing to 51 s.", "r²SCAN+SOC single point with band energies (10 atoms, 75 k-points, with a search for the band edges over many further k-points): 19 s on 16 vCPUs (Intel Xeon).", "Together these used 10 vCPU-minutes."]}}